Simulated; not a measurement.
{"formula": "Pd2IrO6", "space_group": "Pnnm", "property": "magnetic moments under pressure", "method": {"name": "r²SCAN, from cells of slightly less and more volume with the shape and atoms relaxed, at 0 K", "program": "dft", "known_error": "In our tests of r²SCAN on three strongly magnetic metals, the net moment's fall with pressure was within 12% of the measured one in two of them, but three times too small in YFe₂, and in 29 crystals whose d ln m/d ln V was 1 or more, another meta-GGA found no magnetic order in half, and typically differed by a factor of two in the rest."}, "notes": ["The values leave out spin–orbit coupling.", "The remaining notes are on the crystal's structure and ground state.", "Without a U, r²SCAN can turn an insulating oxide or halide with moments into a metal.", "The magnetic orders were compared without spin–orbit coupling, which is strong on Ir, and can change which is lowest.", "r²SCAN can give a metal moments that are too large, or that the real one lacks, and can choose the wrong order."], "caution": "The crystal's structure or ground state is in some doubt; see the notes after the results.", "values": {"log_moment_slope_with_log_volume": 1.82, "hydrostatic_bulk_modulus_GPa": 205}, "structure": {"cell": {"a": 4.442, "b": 4.605, "c": 9.341}, "sites": [["Pd", "4e", 0, 0, 0.3335], ["Ir", "2a", 0, 0, 0], ["O", "4g", 0.2623, 0.3347, 0], ["O", "8h", 0.2307, 0.8483, 0.1649]], "relaxed_in": "r²SCAN", "starting_structure": "a calculated one from the Alexandria database"}, "ground_state": {"method": "r²SCAN", "program": "dft", "energy_above_hull_meV_per_atom": 0, "magnetic_order": "ferromagnetic", "kind_of_order_is_decided_in_this_method": false}, "notes_on_the_results": {"notes": ["With 2% less and more volume (steps of 0.02 in ln V), and the shape and atoms relaxed, in the same magnetic order, the pressure changes by +4.30 and −3.90 GPa, which is a bulk modulus of 205 GPa. Each 1% of volume changes a by 0.46%, b by 0.30% and c by 0.24%.", "The integral of the spin density's size, which is 0.15 μB per atom, changes by −3.44% when squeezed and by +3.85% when stretched, so d ln m/d ln V is 1.82. The net moment changes by −0.002 and +0.005 μB per formula unit.", "The remaining notes are on the crystal's structure and ground state.", "The crystal's relaxation began in space group P4_2/mnm with 18 atoms in the primitive cell, and didn't keep that symmetry.", "The magnetic order is undecided, since the lowest states are too close to rank with confidence."]}, "run_times": {"this_property": ["r²SCAN relaxation in a fixed cell, 6 runs (36 atoms, 224 k-points, spin-polarised): from 79 s (2 steps) to 8.5 min (5 steps) on 16 vCPUs, summing to 31 min."]}}